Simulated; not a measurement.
{"formula": "KMnVBr6", "space_group": "C2/c", "property": "effective masses", "method": {"name": "r²SCAN+U+rVV10 without spin–orbit coupling or phonons, as the bare bands' conductivity masses, averaged over each edge's carriers at 300 K", "program": "The DFT code and BoltzTraP2 26.3.1"}, "notes": ["A carrier's mass is the harmonic mean over directions.", "The distance to the next band is the least at one k-point, among the states within 0.1 eV of the edge.", "A density-of-states mass is that of one band with both spins which would hold as many carriers.", "The moments are held in their order, which a real crystal may have lost at 300 K. Another order, even of nearly the same energy, can halve or double a heavy mass.", "Values are capped at 50 mₑ. A heavier mass is only rough, and the interpolation's noise can make it far too light.", "These masses can depend strongly on the U, and with the same U two codes differed by a quarter in one of our tests. Real carriers in such a crystal may hop as small polarons, which are left out.", "Coordinates of k are in the reciprocal axes of the conventional cell.", "The remaining notes are on the crystal's structure and ground state.", "In our tests on five chlorides and bromides, the gap in r²SCAN with a U was up to 1.5 eV too narrow.", "r²SCAN+U+rVV10 can choose the wrong magnetic order, or give one to a crystal that really has none.", "With a U, an order of the d orbitals can distort a crystal far more than it really does."], "caution": "Some of these results are doubtful; see the notes after them.", "structure": {"cell": {"a": 6.787, "b": 11.765, "c": 13.936, "beta": 90.49}, "sites": [["K", "4a", 0, 0, 0], ["Mn", "4e", 0, 0.3333, 0.25], ["V", "4e", 0, 0.668, 0.25], ["Br", "8f", 0.1247, 0.4931, 0.8586], ["Br", "8f", 0.1752, 0.1891, 0.8576], ["Br", "8f", 0.1948, 0.181, 0.3569]], "relaxed_in": "r²SCAN+U+rVV10 (U = 1.7 eV on Mn and 1 eV on V)", "starting_structure": "a calculated one from the Alexandria database"}, "values": {"electron_mass_mₑ": 7.8, "electron_masses_by_direction_mₑ": {"along a": 4.1, "along b": 7.4, "along c": "over 50"}, "electron_density_of_states_mass_mₑ": 5.3, "effective_density_of_conduction_states_at_300_K_per_cm3": 3.1e+20, "conduction_bottom_at": "zone-boundary point k = (0, 1, 0)", "distance_to_the_next_conduction_band_of_its_spin_eV": 0.0, "distance_to_the_conduction_bottom_of_the_other_spin_eV": 1.29, "hole_mass_mₑ": 7.2, "hole_masses_by_direction_mₑ": {"along b": 4.0, "at 3° from the normal to the bc plane": 6.8, "at 3° from c": "over 50"}, "hole_density_of_states_mass_mₑ": 5.5, "effective_density_of_valence_states_at_300_K_per_cm3": 3.2e+20, "valence_top_at": "Γ", "distance_to_the_next_valence_band_of_its_spin_eV": 0.0, "distance_to_the_valence_top_of_the_other_spin_eV": 0.7}, "ground_state": {"method": "r²SCAN+U+rVV10", "program": "dft", "energy_above_hull_meV_per_atom": 30, "magnetic_order": "ferromagnetic", "kind_of_order_is_decided_in_this_method": false}, "notes_on_the_results": {"notes": ["Electrons, whose edge lies at the zone-boundary point k = (0, 1, 0): 4.08 mₑ along a, 7.42 along b and 170 along c, with a harmonic mean of 7.78. Their density-of-states mass, that of one band with both spins which would hold as many carriers as all their valleys do, is 5.33 mₑ. Two bands of one spin meet at the edge, to within 5 meV. The other spin's edge lies about 1.29 eV higher.", "Holes, whose edge lies at Γ: 3.96 mₑ along b, 6.85 at 3° from the normal to the bc plane and 57 at 3° from c, with a harmonic mean of 7.21. Their density-of-states mass, that of one band with both spins which would hold as many carriers as all their valleys do, is 5.50 mₑ. Two bands of one spin meet at the edge, to within 5 meV. The other spin's edge lies about 0.70 eV lower.", "The gap of these bands, 1.17 eV, is well under HSE06's, 2.24, but HSE06 can overstate the gaps of such compounds, so either may be the nearer.", "The remaining notes are on the crystal's structure and ground state.", "The crystal's relaxation began in space group P-31c with 18 atoms in the primitive cell, and didn't keep that symmetry.", "The magnetic order is undecided, since the lowest states are too close to rank with confidence."], "on_the_method": {"known_error": "We have no test on magnets or on bands as narrow as its electrons' and holes', whose masses depend strongly on the functional and the U, and whose real carriers often hop as small polarons."}}, "run_times": {"this_property": ["r²SCAN+U+rVV10 single point with band energies, 6 runs (18 atoms, 75 k-points, spin-polarised): from 39 s (bands at 34 k-points) to 1.8 min (bands at 320 k-points) on 16 vCPUs, summing to 6.1 min.", "BoltzTraP2, band interpolation and Boltzmann transport (18 atoms, 10 bands, 179 irreducible k-points): 4 s on 4 vCPUs (AMD EPYC).", "Together these used 98 vCPU-minutes."]}}